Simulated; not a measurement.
{"formula": "AgAu5Zn8", "space_group": "I-4", "property": "optical response and colour of a metal", "method": {"name": "r²SCAN", "program": "dft", "known_error": "In our tests on 21 metals, its reflectance near 633 nm missed the measured one by 4 percentage points in the median, but by 19 to 28 in copper, TiN and AuAl₂, and in an earlier test by 38 in VN."}, "notes": ["The spectrum is that of independent particles, without local fields or spin–orbit coupling. The free electrons' damping isn't calculated, but taken as 0.1 eV. The transitions between bands are smeared by 0.1 eV, and their lifetimes, which would smooth peaks and dips, are left out.", "A reflectance is a flat surface's at normal incidence, and the colour is that of its mirror reflection in daylight. They and ε are means over polarisations. The film is free-standing and has that mean ε, and the sunlight is AM1.5G. The sphere is far smaller than the wavelength, and a value for a range is a mean over photon energy.", "r²SCAN puts the filled d bands of Au too high, so any transitions from them begin too low, in a true metal by some tenths of an eV.", "The lowest plasmon is taken as the first energy at which ε₁ rises through zero with an ε₂ under 2, or under 5 if that zero is sharp. The strongest peak of energy loss can lie far higher. Over 8 eV ε₁ often grazes zero, so the plasmon can be many eV wide, and another zero could have counted. Its energy hasn't been tested against measurement."], "structure": {"cell": {"a": 7.359, "c": 8.456}, "sites": [["Ag", "2a", 0, 0, 0], ["Au", "2c", 0, 0.5, 0.25], ["Au", "8g", 0.1399, 0.2842, 0.6677], ["Zn", "8g", 0.0726, 0.1666, 0.3536], ["Zn", "8g", 0.0981, 0.3402, 0.986]], "relaxed_in": "r²SCAN", "starting_structure": "a calculated one from the Alexandria database"}, "values": {"unscreened_plasma_energy_of_free_electrons_eV": 5.63, "least_unscreened_plasma_energy_over_polarisations_eV": 5.23, "polarisation_of_plasmon_and_onset": "along c", "lowest_plasmon_eV": 11.96, "interband_onset_eV": null, "reflectance_percent": {"450 nm": 77, "550 nm": 75, "633 nm": 74, "650 nm": 75}, "permittivity_at_633_nm": {"ε1": -20, "ε2": 23}, "interband_ε2": {"0.5 eV": 139, "0.75 eV": 96, "1 eV": 66, "1.25 eV": 44, "1.5 eV": 34, "2 eV": 22, "3 eV": 7.8, "5 eV": 3.5}, "plasmonic_quality_−ε1/ε2_at_633_nm": 0.87, "colour_CIELAB": {"L*": 89, "a*": 0, "b*": -1, "C*": 1}, "sunlight_absorbed_by_an_opaque_piece_percent": 22, "daylight_through_a_10_nm_film_percent": 17, "width_of_hyperbolic_range_eV": 0.0, "absorption_of_a_small_sphere_in_water_um2_per_um3": {"400 to 700 nm": 10, "700 to 1350 nm": 2.3}, "mean_interband_ε2_from_800_to_2500_nm": 70}, "ground_state": {"method": "r²SCAN", "program": "dft", "energy_above_hull_meV_per_atom": 72, "magnetic_order": "none"}, "notes_on_the_results": {"notes": ["The free electrons' plasma energy is 5.63 eV (5.2 across c and 6.3 along c). The plasmon is given for light polarised along c, where the crystal conducts best. That polarisation's ε₁ first rises through zero at 8.70 eV, but with an ε₂ of 2.4 that is too damped to count as a plasmon. With such a loss a zero counts only if its width is under a fifth of its energy, and this one's width is more than that energy. The lowest zero that is sharp, or has little loss, is the plasmon at 11.96 eV.", "For light polarised along c, the ε₂ of the transitions between bands is already over 1 at 0.3 eV, the lowest energy that is looked at, so no onset is given. A clear window, in which it stays under 1 just above the plasmon, is looked for only where the plasmon lies under 5 eV.", "At 633 nm, depending on the polarisation, it reflects 76% across c and 71% along c, a contrast of 5 points.", "The absorption of a small sphere of it in water has no strong, clear peak between 0.5 and 5 eV, but rises to 132 μm² per μm³ by 5 eV. The sphere's plasmon needs ε₁ near −3.5 and a small ε₂."]}, "run_times": {"this_property": ["r²SCAN single point with independent-particle optics (14 atoms, 288 k-points, 144-point k-mesh for the optics, 177 bands, k·p interpolation between the k-points): 2.7 min on 4 vCPUs (Intel Xeon)."]}}